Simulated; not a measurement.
{"formula": "Na2UF8", "space_group": "I4/mmm", "property": "band gap", "method": {"name": "HSE06, without phonons or spin–orbit coupling, but for the values that name the coupling", "program": "dft", "known_error": "In our three tests on gaps that end in an empty f level, HSE06 without spin–orbit coupling lay 0 to 1.1 eV above the measured optical gap."}, "notes": ["The change that spin–orbit coupling makes to the gap is from HSE06 made self-consistent with it.", "The remaining notes are on the crystal's structure and ground state.", "In our tests against measurement, r²SCAN bound uranium's fluorides and chlorides too strongly, by 0.06 to 0.24 eV per atom, and most at its highest valences."], "structure": {"cell": {"a": 5.497, "c": 10.466}, "sites": [["Na", "4d", 0, 0.5, 0.25], ["U", "2a", 0, 0, 0], ["F", "16m", 0.2215, 0.2215, 0.1182]], "relaxed_in": "r²SCAN", "starting_structure": "a calculated one from the Materials Project"}, "values": {"band_gap_eV": 4.67, "gap_type": "direct", "valence_top_at": "Γ", "conduction_bottom_at": "Γ", "least_direct_gap_eV": 4.67, "band_gap_with_spin_orbit_eV": 4.47, "gap_type_with_spin_orbit": "indirect", "least_direct_gap_with_spin_orbit_eV": 4.53}, "ground_state": {"method": "r²SCAN", "program": "dft", "energy_above_hull_meV_per_atom": 0, "band_gap_eV": 3.21, "band_gap_with_spin_orbit_eV": 3.03, "magnetic_order": "none"}, "run_times": {"this_property": ["HSE06 single point with band energies, 2 runs (11 atoms): 15 s (32 k-points, bands at 2 k-points) and 19 s (3×3×3 k-mesh, bands at 1 k-point) on 16 vCPUs (AMD EPYC).", "HSE06+SOC single point with band energies (11 atoms, 3×3×3 k-mesh, bands at 1 k-point): 40 s on 16 vCPUs (AMD EPYC).", "Together these used 20 vCPU-minutes."]}}